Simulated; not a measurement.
{"formula": "V5Mn4P4", "space_group": "I4/m", "property": "electric field gradients and quadrupole couplings", "method": {"name": "r²SCAN", "program": "dft", "known_error": "In our tests on 74 crystals, none a known magnet or with a U, 83 quadrupole couplings lay typically 10% from the measured ones, but small ones can be far off, and in four salts with nearly degenerate d orbitals Fe's Mössbauer splittings were mostly 1.6 to 3 times too large."}, "notes": ["The gradients are for atoms at rest. Vzz is the tensor's principal value of largest size. A coupling is the size of eQVzz/h, for the isotope's tabulated quadrupole moment Q (Stone, IAEA, INDC(NDS)-0833, 2021). A site's number counts its element's sites in the structure's order.", "The remaining notes are on the crystal's structure and ground state.", "r²SCAN can give a metal moments that are too large, or that the real one lacks, and can choose the wrong order."], "caution": "Some of these results are doubtful; see the notes after them.", "values": {"sites": {"V1": {"Vzz_1e21_V_per_m2": -0.83, "asymmetry": 0.88, "Vzz_axis": "at right angles to c (towards a neighbouring P)", "isotope": "51V", "quadrupole_coupling_size_MHz": 1.04, "highest_NQR_line_MHz": 0.204}, "V2": {"Vzz_1e21_V_per_m2": -2.22, "asymmetry": 0.18, "Vzz_axis": "at right angles to c", "isotope": "51V", "quadrupole_coupling_size_MHz": 2.79, "highest_NQR_line_MHz": 0.596}, "Mn": {"Vzz_1e21_V_per_m2": 1.27, "asymmetry": 0.48, "isotope": "55Mn", "quadrupole_coupling_size_MHz": 10.2, "highest_NQR_line_MHz": 2.93}, "P": {"Vzz_1e21_V_per_m2": 2.39, "asymmetry": 0.15}}}, "structure": {"cell": {"a": 9.659, "c": 3.389}, "sites": [["V", "2a", 0, 0, 0], ["V", "8h", 0.3056, 0.3798, 0], ["Mn", "8h", 0.1039, 0.5869, 0], ["P", "8h", 0.0645, 0.2416, 0]], "relaxed_in": "r²SCAN", "starting_structure": "a guess, made by putting other elements into a known structure and scaling its cell"}, "ground_state": {"method": "r²SCAN", "program": "dft", "energy_above_hull_meV_per_atom": 52, "magnetic_order": "antiferromagnetic"}, "notes_on_the_results": {"notes": ["By Löwdin's projections, V1's d orbitals hold 4.07 electrons, and dxy + dx²−y² − (dxz + dyz)/2 − dz² is −0.04, with z along the axis of Vzz; V2's d orbitals hold 4.11 electrons, and dxy + dx²−y² − (dxz + dyz)/2 − dz² is −0.07, with z along the axis of Vzz. These counts move charge from anions to cations, so they compare only between sites with like neighbours, and to about 0.03 electron. A positive imbalance makes Vzz more positive, but uneven p orbitals, which aren't counted, often outweigh it.", "At Mn and P, a coarser mesh of k-points may change the gradient by up to a quarter, or by 0.04 × 10²¹ V/m² where it is small.", "The gradients are those of the magnetic state, whose order, uneven filling of the orbitals or slight distortion can give a site a gradient or an asymmetry that the structure's symmetry forbids. Where it makes a site's atoms differ, the largest is given. Vzz runs from −2.22 to −1.47 at V2, from +1.08 to +1.27 at Mn and from +2.05 to +2.39 at P. An NQR line leaves out the hyperfine field of that order, which would split it.", "Where the asymmetry is near 1, Vzz's sign and axis say little.", "The remaining notes are on the crystal's structure and ground state.", "In its magnetic order, a distortion strains the crystal by up to 0.3% and shifts atoms by up to 0.02 Å, which is averaged out in the structure that is given."]}, "run_times": {"this_property": ["r²SCAN single point with electric field gradients, 2 runs (26 atoms, spin-polarised): 1.8 min (162 k-points) and 2.9 min (320 k-points) on 16 vCPUs (AMD EPYC).", "r²SCAN single point (26 atoms, 324 k-points, spin-polarised): 3.8 min on 16 vCPUs (AMD EPYC).", "Together these used 2.3 vCPU-hours."]}}